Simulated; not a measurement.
{"formula": "NaTlSr2Cl6", "space_group": "R3", "property": "relaxed structure and formation energy", "method": {"name": "r²SCAN+rVV10", "program": "our DFT code"}, "notes": ["A learned potential took the relaxation's first steps, and DFT finished it. No distortion of lower symmetry was looked for, except any that an order of spins or orbitals brings, so the crystal may be unstable against one.", "The values with spin–orbit coupling rest on a further run, with no atom moved. All the others leave it out. In our tests on six compounds, our DFT code and VASP differed by 0.01 eV per atom on average in the coupling's effect on the formation energy.", "The hull is built from a list of measured and predicted phases of these elements, in the same method. Most of those were relaxed by a learned potential and then loosely by DFT, which in a few left the potential's cell as it was.", "Without spin–orbit coupling, which lowers free atoms of Tl, Pb, Bi and Po, the cohesive energy is too high.", "A label such as Sr1 counts that element's sites, in the structure's order.", "Our list of phases has no other structure of this formula, so none was compared.", "Without spin–orbit coupling, the gap in r²SCAN+rVV10 of a halide of Tl or Pb is typically about 10% too narrow.", "With spin–orbit coupling a gap in r²SCAN+rVV10 is usually too narrow, so it needn't be nearer the real one than the gap without."], "structure": {"cell": {"a": 7.432, "c": 19.345}, "sites": [["Na", "3a", 0, 0, 0], ["Tl", "3a", 0, 0, 0.4827], ["Sr", "3a", 0, 0, 0.2039], ["Sr", "3a", 0, 0, 0.6941], ["Cl", "9b", 0.0193, 0.3544, 0.2707], ["Cl", "9b", 0.0753, 0.7126, 0.7676]], "relaxed_in": "r²SCAN+rVV10", "before_relaxation": {"source": "a calculated one from the Alexandria database", "space_group": "R3", "cell": {"a": 7.53, "c": 19.913}, "sites": [["Na", "3a", 0, 0, 0], ["Tl", "3a", 0, 0, 0.4851], ["Sr", "3a", 0, 0, 0.202], ["Sr", "3a", 0, 0, 0.6943], ["Cl", "9b", 0.0246, 0.3509, 0.2719], ["Cl", "9b", 0.0748, 0.7133, 0.7675]]}}, "values": {"formation_energy_eV_per_atom": -2.361, "energy_above_hull_meV_per_atom": 78, "cohesive_energy_eV_per_atom": 3.89, "band_gap_eV": 4.67, "gap_is_direct": true, "least_direct_gap_eV": 4.67, "density_g_per_cm3": 3.31, "volume_Å3_per_atom": 30.84, "magnetic_order": "none", "formation_energy_with_spin_orbit_eV_per_atom": -2.343, "band_gap_with_spin_orbit_eV": 4.41, "least_direct_gap_with_spin_orbit_eV": 4.41, "dimensions_of_bonding": 3, "is_polar": true, "nearest_neighbours_Å": {"Na–Cl": 2.82, "Sr–Cl": 2.84, "Tl–Cl": 3.08}, "neighbours": {"Na": "6 Cl (3 at 2.82 and 3 at 2.87 Å) [NaCl₆ octahedron, angles 79 to 103°]", "Tl": "6 Cl (3 at 3.08 and 3 at 3.30 Å) [TlCl₆ octahedron, angles 75 to 111°]", "Sr1": "6 Cl (3 at 2.87 and 3 at 2.90 Å) [SrCl₆ octahedron, angles 78 to 101°]", "Sr2": "6 Cl (3 at 2.84 and 3 at 2.91 Å) [SrCl₆ octahedron, angles 81 to 97°]", "Cl1": "1 Na at 2.82 Å, 2 Sr at 2.87 and 2.91 Å and 1 Tl at 3.30 Å", "Cl2": "2 Sr at 2.84 and 2.90 Å, 1 Na at 2.87 Å and 1 Tl at 3.08 Å"}, "shortest_distances_of_other_pairs_Å": {"Na–Sr": 3.94}, "lowest_mixture_of_other_formulas": [{"formula": "TlSr2Cl5", "space_group": "P2_1/c", "share_of_atoms": 0.8, "formation_energy_eV_per_atom": -2.512, "structure_is_from": "the Materials Project"}, {"formula": "NaCl", "space_group": "Fm-3m", "share_of_atoms": 0.2, "formation_energy_eV_per_atom": -2.147, "structure_is_from": "the Materials Project"}], "energy_above_that_mixture_meV_per_atom": 78}, "notes_on_the_results": {"notes": ["Through its 6 Cl, Na shares a face with 1 Sr, edges with 3 Sr, and corners with 6 Tl and 3 Sr. Through its 6 Cl, Tl shares a face with 1 Sr, edges with 3 Sr, and corners with 6 Na and 3 Sr. Through its 6 Cl, Sr1 shares a face with 1 Na, edges with 3 Tl, and corners with 3 Na and 6 Sr (Sr–Cl–Sr 131 to 145°). Through its 6 Cl, Sr2 shares a face with 1 Tl, edges with 3 Na, and corners with 3 Tl and 6 Sr (Sr–Cl–Sr 131 to 145°).", "The formation energy is relative to bcc Na, hcp Tl, fcc Sr (ferromagnetic in r²SCAN+rVV10, unlike the real metal; the moments lower that metal by about 8 meV per Sr atom) and Cl₂ molecules.", "No moments survive from a start with parallel spins.", "The band gap is direct, at the zone-boundary point k = (0, 0, 1.5). Here k is in the reciprocal axes of the conventional cell."], "on_the_method": {"known_error": "On compounds with a large volume per atom in our tests, it missed measured formation enthalpies by 0.06 eV per atom and volumes by 1.7% on average. Its competing phases and elements may have used any of our builds. Put on one zero, their energies agreed within 0.13 meV per atom in nine of ten, but about one magnetic run in fifty ended in another state."}}, "run_times": {"relaxation_and_ground_state": ["The learned potential PET-MAD, first guess at the structure, which DFT may not use (10 atoms): 11 s on 4 vCPUs (Intel Xeon).", "Our DFT code, r²SCAN+rVV10 single point, 2 runs (10 atoms): 9 s (25 k-points) and 14 s (3×3×3 k-mesh, spin-polarised) on 4 vCPUs (Intel Xeon).", "Our DFT code, r²SCAN+rVV10 relaxation (10 atoms, 3×3×3 k-mesh, 5 steps): 23 s on 4 vCPUs (Intel Xeon).", "Our DFT code, r²SCAN+rVV10 relaxation (10 atoms, 5×5×5 k-mesh, 2 steps): 6 s on 16 vCPUs (AMD EPYC).", "Our DFT code, r²SCAN+rVV10 single point with band energies, 2 runs (10 atoms, 3×3×3 k-mesh): 9 s (bands at 3 k-points) and 21 s (bands at 41 k-points) on 4 vCPUs (Intel Xeon).", "Our DFT code, r²SCAN+rVV10+SOC single point with band energies, 2 runs (10 atoms, 25 k-points): 12 s (bands at 7 k-points) and 13 s (with a search for the band edges over many further k-points) on 16 vCPUs (Intel Xeon).", "Together these used 14 vCPU-minutes."]}}